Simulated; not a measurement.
{"formula": "PdCrO2", "space_group": "R-3m", "property": "band gap", "method": {"name": "HSE06, without phonons or spin–orbit coupling", "program": "dft", "known_error": "In our tests HSE06 left no gap in two magnets that are measured to have one of about 1 eV or more."}, "notes": ["The calculation keeps the crystal's symmetry, so it could miss a gap that needs orbitals or charges to order, or atoms to pair.", "The remaining notes are on the crystal's structure and ground state.", "A non-collinear magnetic order, of which none was calculated, may be lower.", "r²SCAN+U can choose the wrong magnetic order, or give one to a crystal that really has none."], "caution": "The crystal's structure or ground state is in some doubt; see the notes after the results.", "structure": {"cell": {"a": 2.929, "c": 18.145}, "sites": [["Pd", "3a", 0, 0, 0], ["Cr", "3b", 0, 0, 0.5], ["O", "6c", 0, 0, 0.1106]], "relaxed_in": "r²SCAN+U (U = 1 eV on Cr)", "starting_structure": "a calculated one from the Materials Project"}, "values": {"band_gap_eV": 0.0, "sizes_of_the_largest_moments_within_atomic_spheres_μB": {"Cr": 2.43}}, "measured": ["Measured: band gap 0 eV (delafossite, paramagnetic, metallic, no gap).", "Measured: band gap 0 eV (a metal, no gap).", "Measured: ordered moment 2.2 μB (delafossite, single crystal, for Cr, 2 K, single-crystal neutron diffraction).", "Measured: ordered moment 2.2 μB (for Cr, at 2 K, by neutron diffraction, on a single crystal)."], "ground_state": {"method": "r²SCAN+U", "program": "dft", "energy_above_hull_meV_per_atom": 0, "band_gap_eV": 0.0, "magnetic_order": "antiferromagnetic"}, "notes_on_the_results": {"notes": ["The remaining notes are on the crystal's structure and ground state.", "In its magnetic order, a distortion strains the crystal by up to 0.4% and shifts atoms by up to 0.02 Å, which is averaged out in the structure that is given.", "The crystal comes out as a metal with its U, which suits insulators: a U favours moments, and an order of charges or orbitals that would open a gap can be missed."]}, "run_times": {"this_property": ["HSE06 single point with band energies, 2 runs (16 atoms, 90 k-points, bands at 8 k-points, spin-polarised): 6.5 to 7.4 min each on 16 vCPUs (AMD EPYC).", "PBEsol+U single point, 6 runs (16 atoms, 20 k-points, spin-polarised): 7 to 15 s each on 4 vCPUs (AMD EPYC), summing to 61 s.", "PBEsol+U search for the lowest filling of the orbitals (16 atoms, 20 k-points, spin-polarised, light settings): 50 s on 4 vCPUs (AMD EPYC).", "Together these used 3.8 vCPU-hours."]}}